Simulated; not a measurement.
{"formula": "Cs2KTiF6", "space_group": "Immm", "property": "magnetic ground state among collinear orders", "method": {"name": "r²SCAN+U (U = 1.4 eV on Ti)", "program": "dft", "known_error": "On oxides and halides with a U in our tests, it told rightly whether a magnet has a net moment or is an antiferromagnet in 158 of 184, missed measured ordered moments by 0.3 μB on average, and gave an order to 10 of 11 that really have none. Its competing phases and elements may have used one too. Put on one zero, their energies agreed within 0.13 meV per atom in nine of ten, but about one magnetic run in fifty ended in another state."}, "notes": ["The moments are spins alone, and a site's is that within a sphere whose radius is about 0.4 of its atom's shortest bond.", "In our tests on five chlorides and bromides, the gap in r²SCAN with a U was up to 1.5 eV too narrow. We have tested no fluoride, whose gap may be several eV too narrow.", "A U can give moments to a compound with one d electron that really has none, as it does the metal SrVO₃, and VO₂, whose ions really pair.", "With a U, an order of the d orbitals can distort a crystal far more than it really does."], "caution": "Some of these results are doubtful; see the notes after them.", "structure": {"cell": {"a": 6.371, "b": 6.472, "c": 9.158}, "sites": [["Cs", "4i", 0, 0, 0.2513], ["K", "2b", 0, 0.5, 0.5], ["Ti", "2d", 0.5, 0, 0.5], ["F", "4j", 0.5, 0, 0.2803], ["F", "8n", 0.2142, 0.2798, 0]], "relaxed_in": "r²SCAN+U (U = 1.4 eV on Ti)", "starting_structure": "a measured one from the Crystallography Open Database"}, "values": {"magnetic_order": "ferromagnetic", "kind_of_order_is_decided_in_this_method": false, "net_moment_μB_per_formula_unit": 1.0, "magnetisation_T": 0.062, "site_moments_μB": {"Ti": 0.72}}, "ground_state": {"method": "r²SCAN+U", "program": "dft", "energy_above_hull_meV_per_atom": 0}, "notes_on_the_results": {"notes": ["The lowest orders that were compared lie within 1 meV per magnetic atom of each other, so in this method the crystal would order only below about 10 K, if at all, unless other pairs of spins couple more strongly.", "The crystal's relaxation began in space group Fm-3m with 10 atoms in the primitive cell, and didn't keep that symmetry.", "The magnetic order is undecided, since the lowest states are too close to rank with confidence. One of them has opposed spins and no net moment, and the values are for another.", "This is the lowest state found from six collinear starts. With the full k-points, and relaxed only where that promised a gain, the best other state, in which the share of Ti–Ti pairs that are opposed is none at 6.37 Å, all at 6.45 Å and none at 6.47 Å, lies within 0.1 meV per Ti of it.", "The electrons with a U may settle in several states, and this is the lowest that a search found in this cell. The orbitals with a U have less symmetry than the starting structure, and the atoms were free to follow. A run that starts from free atoms' orbitals, with high parallel spins, ends instead in a metal. Before DFT's relaxation, which may have begun from a structure that a learned potential had relaxed, that lies 66 meV per atom above the lowest state that a search of the orbitals finds."]}}